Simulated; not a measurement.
{"formula": "ScMgPtCu", "space_group": "F-43m", "property": "Bader charges", "method": {"name": "r²SCAN, with Bader's analysis of the density", "program": "our DFT code", "known_error": "In our tests on over 100 crystals, our DFT code's and VASP's mean charges of an element differed by 0.01 e in the median, and by about 0.3 e at most, in perchlorates, where our DFT code's match a calculation with all the electrons."}, "notes": ["A Bader charge is not an oxidation state: in a salt it's usually smaller, and in an alloy it also counts how the atoms share the space.", "Our own script averages the atoms' charges, and gives any maximum of the density on a bond between two like atoms of a non-metal or metalloid to those atoms.", "Electrons between the atoms, as in an electride, count as an atom's unless the density has a maximum there.", "The values leave out spin–orbit coupling."], "structure": {"cell": {"a": 6.393}, "sites": [["Sc", "4a", 0, 0, 0], ["Mg", "4b", 0.5, 0.5, 0.5], ["Pt", "4c", 0.25, 0.25, 0.25], ["Cu", "4d", 0.75, 0.75, 0.75]], "relaxed_in": "r²SCAN", "starting_structure": "a calculated one from the Alexandria database"}, "values": {"mean_charges_e": {"Sc": 1.62, "Mg": 1.58, "Pt": -2.34, "Cu": -0.86}, "mean_basin_volumes_Å3": {"Sc": 10.4, "Mg": 5.6, "Pt": 30.2, "Cu": 19.2}}, "ground_state": {"method": "r²SCAN", "program": "our DFT code", "energy_above_hull_meV_per_atom": 25, "magnetic_order": "none"}, "run_times": {"this_property": ["Our DFT code, r²SCAN single point with Bader charges (4 atoms, 15×15×15 k-mesh): 16 s on 4 vCPUs (AMD EPYC)."]}}